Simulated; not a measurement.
{"formula": "CeBr2Cl", "space_group": "P2_1/m", "property": "orbital make-up of the electronic states", "method": {"name": "r²SCAN+U (U = 1 eV on Ce), with Löwdin's projections of the states", "program": "dft", "known_error": "We haven't tested it with a U on an f shell, and without a U another choice of orbitals often changes a share by 10 to 60% of itself, and typically moves a centre by 0.1 eV, or by 0.3 for an early metal's d and 0.7 for a metal's p."}, "notes": ["The DFT code projects the states on free atoms' orbitals, made orthogonal by Löwdin's method, and our own script averages over energy, so counts and shares are approximate.", "A shell's centre is the mean energy of the middle 80% of its filled states, over all its element's atoms, and its marks are the means around their 10% and 90% points. Its count includes its share of the bonds, so a formally empty shell has one too.", "Energies are from the valence-band top, and states are counted down to −12 eV, or −17 for Ce 5d, Br 4p and Cl 3p. A shell may have gaps between its marks, so its centre is a mean and needn't be a level. Weight in a distant band can pull a mark far out, and the centre too.", "The U lowers the filled states of the shell that it acts on and raises the empty ones, so these figures depend on its size.", "The shares of the highest filled and the lowest empty state are means over any states that are degenerate with them. Those within 0.3 eV can differ, since a flatter band nearby can outweigh that state.", "Most metals' empty p shells aren't projected on, so their neighbours' counts and shares take in part of that weight.", "The d shell of Ce is wide enough to take in part of the neighbours' states, so its weight in the filled states can be too high.", "These states are calculated without spin–orbit coupling, which would split Br 4p and Ce 4f.", "The remaining notes are on the crystal's structure and ground state.", "In our tests on UO₂, CeO₂ and CeF₃, the gap in r²SCAN+U was about 1 to 3 eV too narrow (against the measured gaps in Chen and Kaltsoyannis, J. Phys. Chem. C 126, 11426, 2022; Lukens et al., Chemical Science, 2023; and Itoh et al., Journal of Luminescence, 2009).", "r²SCAN+U can choose the wrong magnetic order, or give one to a crystal that really has none."], "caution": "The crystal's structure or ground state is in some doubt; see the notes after the results.", "values": {"filled_shells": {"Ce 5d": {"electrons_per_atom": 1.6, "centre_eV": null, "lower_mark_eV": null, "upper_mark_eV": -1.6}, "Ce 4f": {"electrons_per_atom": 1.2, "centre_eV": -0.17, "lower_mark_eV": -1.8, "upper_mark_eV": 0.0}, "Br 4p": {"electrons_per_atom": 5.3, "centre_eV": -2.1, "lower_mark_eV": -3.5, "upper_mark_eV": -1.0}, "Cl 3p": {"electrons_per_atom": 5.4, "centre_eV": -2.92, "lower_mark_eV": -4.0, "upper_mark_eV": -1.5}}, "shares_within_0.3_eV_of_the_valence_band_top_percent": {"Ce 4f": 97, "Br 4p": 2, "Cl 3p": 1}, "shares_within_0.3_eV_of_the_conduction_band_bottom_percent": {"Ce 4f": 98, "Br 4p": 1, "Ce 5d": 1}, "shares_of_the_highest_filled_state_percent": {"Ce 4f": 95, "Br 4p": 4, "Cl 3p": 1}, "shares_of_the_lowest_empty_state_percent": {"Ce 4f": 99}, "other_spins_edge_below_the_valence_band_top_eV": 0.69, "other_spins_edge_above_the_conduction_band_bottom_eV": 0.89, "top_and_bottom_have_opposite_spins": false}, "structure": {"cell": {"a": 7.665, "b": 4.393, "c": 7.854, "beta": 116.83}, "sites": [["Ce", "2e", 0.1632, 0.25, 0.3329], ["Br", "2e", 0.1216, 0.25, 0.9094], ["Br", "2e", 0.5757, 0.25, 0.7039], ["Cl", "2e", 0.8186, 0.25, 0.4144]], "relaxed_in": "r²SCAN+U (U = 1 eV on Ce)", "starting_structure": "a calculated one from the Open Quantum Materials Database"}, "ground_state": {"method": "r²SCAN+U", "program": "dft", "energy_above_hull_meV_per_atom": 0, "magnetic_order": "ferromagnetic", "kind_of_order_is_decided_in_this_method": false}, "notes_on_the_results": {"notes": ["Part of Ce 5d lies far down, among the s bands, which pull its lower mark down to −13.8 eV, and can pull its centre too, which comes out at −3.96 eV, so neither is given as a value.", "The remaining notes are on the crystal's structure and ground state.", "The magnetic order is undecided, since the lowest states are too close to rank with confidence.", "The gap depends on the order: in r²SCAN+U and on the same k-points, another state, with opposed spins and no net moment, has a gap that is 0.08 eV wider.", "The electrons with a U may settle in several states, and this is the lowest that a search found in this cell."]}, "run_times": {"this_property": ["r²SCAN+U single point with density of states (8 atoms, 96 k-points, 832-point k-mesh for the density of states, spin-polarised): 1.9 min on 16 vCPUs (Intel Xeon)."]}}